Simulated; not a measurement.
{"formula": "YNiAl2", "space_group": "Cmcm", "property": "relaxed structure and ground state", "method": {"name": "rVV10", "program": "VASP 6.6.1", "in_general": "The crystal is relaxed with density functional theory in VASP, a plane-wave PAW code, using rVV10, a nonlocal van der Waals functional, with spin. DFT starts from a learned potential's guess (PET-MAD or PET-OMat) where that lies near the starting structure, and from the starting structure too where the guess goes far. A few collinear magnetic orders are tried wherever a moment survives, and the relaxation keeps the starting symmetry unless such an order lowers it. All this is at 0 K, for perfectly ordered crystals, without zero-point energy, spin–orbit coupling or a Hubbard U. VASP gives the energies, forces and stresses, and our own optimiser moves the atoms and the cell, with the stress corrected for the finite cutoff."}, "structure": {"cell": {"a": 4.07, "b": 10.29, "c": 6.877}, "sites": [["Y", "4c", 0, 0.0608, 0.25], ["Ni", "4c", 0, 0.7842, 0.25], ["Al", "8f", 0, 0.343, 0.0547]], "relaxed_in": "rVV10", "starting_structure": "a calculated one from the Materials Project", "before_relaxation": {"space_group": "Cmcm", "cell": {"a": 4.018, "b": 10.292, "c": 6.85}, "sites": [["Y", "4c", 0, 0.0592, 0.25], ["Ni", "4c", 0, 0.7838, 0.25], ["Al", "8f", 0, 0.3381, 0.0557]]}}, "values": {"volume_Å3_per_atom": 18.0, "density_g_per_cm3": 4.65, "formation_energy_eV_per_atom": -0.632, "band_gap_eV": 0.0, "magnetic_order": "none"}, "notes_on_the_results": {"notes": ["Relaxed YNiAl₂: space group Cmcm, 8 atoms in the primitive cell, 18.00 Å³ per atom, 4.65 g/cm³", "Neighbours: Y has 3 Ni (1 at 2.85 and 2 at 3.07 Å), 10 Al (4 at 3.08, 2 at 3.20 and 4 at 3.31 Å) and 2 Y at 3.66 Å. Ni has 6 Al (2 at 2.47 and 4 at 2.51 Å) and 3 Y (1 at 2.85 and 2 at 3.07 Å). Al has 3 Ni (1 at 2.47 and 2 at 2.51 Å), 3 Al (1 at 2.69 and 2 at 2.89 Å) and 5 Y (2 at 3.08, 1 at 3.20 and 2 at 3.31 Å).", "Formation energy: −0.632 eV per atom, from hcp Y (space group P6_3/mmc), ferromagnetic fcc Ni (space group Fm-3m) and fcc Al (space group Fm-3m).", "Magnetism: no moments. No lower state came from starting with parallel or opposed spins.", "Band gap (rVV10): none, so it is a metal. The density of states at the Fermi level, averaged over about 0.1 eV, is 0.44 per eV per atom."]}, "run_times": {"this_calculation": ["VASP, rVV10 single point, 8 runs (8 atoms): from 52 s (162 k-points, light settings) to 3.1 min (162 k-points, spin-polarised, light settings) on 16 vCPUs, summing to 15 min.", "VASP, rVV10 single point, 4 runs (16 atoms, 96 k-points, spin-polarised, light settings): 4.1 to 14 min each on 32 vCPUs, summing to 28 min.", "The learned potential PET-OMat, finite-difference Hessian to precondition DFT's relaxation, 2 runs (8 atoms): 9 to 10 s each on 4 vCPUs (AMD EPYC).", "VASP, rVV10 relaxation, 2 runs (8 atoms): 6.8 min (320 k-points, 3 steps) and 35 min (120 k-points, 22 steps) on 16 vCPUs (AMD EPYC).", "VASP, rVV10 single point with band energies (8 atoms, 288 k-points, bands at 166 k-points): 3.1 min on 16 vCPUs (AMD EPYC).", "Together these used 31 vCPU-hours."]}}